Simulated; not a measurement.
{"formula": "Sr2GaNbO6", "space_group": "I4/m", "property": "Seebeck coefficient against doping and temperature", "of": {"carriers": "electrons"}, "method": {"name": "Boltzmann equation at a constant relaxation time, on HSE06's bands with spin–orbit coupling, as our own script fitted them to its levels and r²SCAN's", "program": "The DFT code and BoltzTraP2 26.3.1"}, "notes": ["BoltzTraP2 interpolated the bands from 206 k-points that symmetry leaves distinct, and misses further points near the edges by about 1 meV.", "Each mass is that of one parabolic band with as many electrons and the same conductivity or Seebeck coefficient.", "The values without an axis are for grains of all orientations side by side.", "While one sign of carrier conducts, the coefficient depends on how the relaxation time changes with energy, and not on its length. The second set of values has scattering in proportion to the density of states, which in doped crystals missed measurements by more, nearly always falling short, and sometimes had the wrong sign.", "Doping only moves the Fermi level in the static crystal's bands, which is crude at 10²¹ per cm³. Phonon drag and polarons are left out, and whether the crystal can be so doped or so heated isn't calculated.", "The remaining notes are on the crystal's structure and ground state.", "In a wide-gap oxide of Ti, V, Nb, Ta, Mo or W, the gap in r²SCAN is typically 0 to 15% below the measured edge of absorption, by our tests."], "caution": "Some of these results are doubtful; see the notes after them.", "structure": {"cell": {"a": 5.562, "c": 7.929}, "sites": [["Sr", "4d", 0, 0.5, 0.25], ["Ga", "2a", 0, 0, 0], ["Nb", "2b", 0, 0, 0.5], ["O", "4e", 0, 0, 0.2501], ["O", "8h", 0.2218, 0.2779, 0]], "relaxed_in": "r²SCAN", "starting_structure": "a calculated one from the Materials Cloud three-dimensional crystals database, as copied in the data set Massive Atomic Diversity"}, "values": {"net_doping_per_cm3": [1e+18, 1e+19, 1e+20, 1e+21], "seebeck_coefficient_microvolt_per_K": {"300 K": [-673, -475, -286, -131], "600 K": [-785, -586, -390, -203], "900 K": [-832, -634, -436, -242]}, "seebeck_coefficient_with_scattering_by_density_of_states_microvolt_per_K": {"300 K": [-554, -358, -179, -67], "600 K": [-692, -494, -301, -135], "900 K": [-762, -564, -367, -182]}, "seebeck_coefficient_by_axis_microvolt_per_K": {"a": {"300 K": [-687, -490, -300, -142], "600 K": [-798, -600, -403, -213], "900 K": [-841, -643, -445, -249]}, "c": {"300 K": [-659, -462, -273, -119], "600 K": [-769, -571, -374, -189], "900 K": [-820, -622, -424, -231]}}, "conductivity_over_relaxation_time_1e18_per_ohm_m_s": {"300 K": [0.015, 0.15, 1.5, 14], "600 K": [0.013, 0.13, 1.3, 12], "900 K": [0.011, 0.11, 1.1, 10]}, "conductivity_over_relaxation_time_by_axis_1e18_per_ohm_m_s": {"a": {"300 K": [0.011, 0.11, 1.1, 11], "600 K": [0.01, 0.1, 1.0, 10], "900 K": [0.0093, 0.093, 0.93, 9.1]}, "c": {"300 K": [0.023, 0.23, 2.2, 19], "600 K": [0.018, 0.18, 1.7, 16], "900 K": [0.014, 0.14, 1.4, 13]}}, "fermi_level_above_the_conduction_band_bottom_eV": {"300 K": [-0.12, -0.06, 0.0, 0.09], "600 K": [-0.32, -0.21, -0.08, 0.05], "900 K": [-0.55, -0.37, -0.19, 0.0]}, "conductivity_mass_in_electron_masses": {"300 K": [1.9, 1.9, 1.9, 2.1], "600 K": [2.2, 2.2, 2.2, 2.3], "900 K": [2.6, 2.6, 2.6, 2.7]}, "seebeck_mass_in_electron_masses": {"300 K": [4.0, 4.0, 4.2, 5.1], "600 K": [4.8, 4.8, 4.8, 4.9], "900 K": [4.6, 4.6, 4.6, 4.5]}, "highest_power_factor_over_relaxation_time_1e10_W_per_m_K2_s": {"300 K": 23, "600 K": 50, "900 K": 60}, "doping_at_that_power_factor_per_cm3": {"300 K": 1e+21, "600 K": 1e+21, "900 K": 1e+21}, "seebeck_coefficient_at_that_power_factor_microvolt_per_K": {"300 K": -131, "600 K": -203, "900 K": -242}, "gap_of_these_bands_eV": 4.92}, "ground_state": {"method": "r²SCAN", "program": "dft", "energy_above_hull_meV_per_atom": 0, "magnetic_order": "none"}, "notes_on_the_results": {"notes": ["The bands are r²SCAN's, corrected by a fit to HSE06's own levels at 44 k-points. Near the edges the fit misses a point that is left out of it by about 1 meV, on average.", "The bands have a gap of 4.92 eV, against a gap of 3.86 eV in r²SCAN with spin–orbit coupling.", "Within 0.3 eV of their bottom, the conduction bands have minima at Γ (one valley), at Γ (one valley, 0.04 eV higher) and at Γ (one valley, 0.14 eV higher).", "The highest power factor is sought among the dopings of 10¹⁷ to 10²¹ per cm³ that give the coefficient the carriers' own sign, and leave the Fermi level within 0.5 eV of the gap. At 300, 600 and 900 K it is still rising at one of those limits."], "on_the_method": {"known_error": "In our only tests with gaps over 1 eV in r²SCAN, on three oxides and TiCoSb, whose gaps reach 2.2 eV, it fell short of all 14 measured coefficients, typically by a third."}}, "run_times": {"this_property": ["r²SCAN+SOC single point with band energies, 2 runs (10 atoms, 4×4×4 k-mesh): 11 s (bands at 48 k-points) and 25 s (bands at 169 k-points) on 16 vCPUs (AMD EPYC).", "r²SCAN+SOC single point with band energies, 2 runs (10 atoms, 4×4×4 k-mesh): 12 s (bands at 9 k-points) and 19 s (bands at 14 k-points) on 4 vCPUs (AMD EPYC).", "Gaussian-process model of a hybrid's correction to the bands, 3 runs: 1 to 2 s each on 4 vCPUs (AMD EPYC), summing to 5 s.", "HSE06+SOC single point with band energies, 2 runs (10 atoms, 4×4×4 k-mesh, light settings): 59 s (bands at 12 k-points) and 92 s (bands at 18 k-points) on 16 vCPUs (AMD EPYC).", "BoltzTraP2, band interpolation and Boltzmann transport (10 atoms, 11 bands, 206 irreducible k-points): 13 s on 4 vCPUs (AMD EPYC).", "BoltzTraP2, band interpolation and search for valleys (10 atoms, 11 bands, 206 irreducible k-points): 4 s on 4 vCPUs (AMD EPYC).", "Together these used 53 vCPU-minutes."]}}